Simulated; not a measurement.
{"formula": "La2MgPtO6", "space_group": "P2_1/c", "property": "point defect", "of": {"defect": "Sm on La's site"}, "method": {"name": "r²SCAN supercell at one k-point, searched from several starting structures in PBEsol, corrected for its size, and set against HSE06's band edges, with the 4f electrons of Sm held in the core, as many as Sm³⁺ has", "program": "VASP 6.6.1, with our DFT code for the band edges and the permittivity, and pydefect 0.10.1 for the correction", "known_error": "This sort of defect wasn't checked systematically, but donors' levels deeper than 0.1 eV were 0.4 eV from measured ones on average, and anion vacancies' 0.6 eV; any level at which the 4f shell of Sm gains or loses an electron is missing, and so is any charge that needs one; formation energies were 0.5 eV off for Schottky and Frenkel pairs, nearly all in halides, and a like calculation of neutral oxygen vacancies was 0.8 eV off."}, "notes": ["Charges from +2 to −2 were calculated, in a supercell of 80 atoms whose images lie 11.2 Å apart. There, at one mean-value k-point, away from Γ, VASP relaxed 18 defect structures with PBEsol, and then, with r²SCAN, the best at each charge that the defect held. A relaxation stops, often at its first step in the second functional, once it is predicted to gain under 4 meV more in the first or 8 meV in the second, and that gain is counted. One that runs out of steps may have up to 50 meV left. The size correction (after Kumagai and Oba) uses a static permittivity of 18.6 to 19.2 by axis.", "The 4f electrons of Sm are held in the core, so any band edge, level or trapping that they would bring is left out.", "O₂ is taken as no richer than at 1000 K and 1 bar, and all else is at 0 K.", "An electron that might trap itself beside it wasn't sought. Only the nearest neighbours are listed, so longer bonds may be left out. In such a compound of Pt, HSE06's gap may be too wide as well as too narrow, and the levels' depths err with it. The edges' error also passes into the formation energies of charged states, and of those with a shallow or localised carrier.", "The remaining notes are on the crystal's structure and ground state.", "In our tests on compounds of Rh, Ir, Pd, Pt or Au with oxygen or a halogen, the gap in r²SCAN was typically 30 to 50% narrower than HSE06's, which may itself be too wide."], "caution": "Some of these results are doubtful; see the notes after them.", "structure": {"cell": {"a": 5.589, "b": 5.642, "c": 9.692, "beta": 125.23}, "sites": [["La", "4e", 0.2589, 0.0414, 0.7498], ["Mg", "2a", 0, 0, 0], ["Pt", "2d", 0.5, 0, 0.5], ["O", "4e", 0.1695, 0.0187, 0.2519], ["O", "4e", 0.2567, 0.7087, 0.0443], ["O", "4e", 0.3372, 0.2129, 0.0446]], "relaxed_in": "r²SCAN", "starting_structure": "a calculated one from the Open Quantum Materials Database"}, "values": {"host_band_gap_eV": 3.9, "stable_charges": [0], "further_charges_may_be_stable": true, "transition_levels": [], "formation_energy_with_fermi_level_at_valence_band_top_eV": {"0": 0.15}, "formation_energy_with_fermi_level_in_mid_gap_eV": 0.15, "growth_for_these_energies": {"favours_the_defect": "most", "chemical_potentials_from_elements_at_0_K_eV": {"Sm": -7.28, "La": -7.29}, "in_equilibrium_with": ["solid Sm₂MgPtO₆ from the Materials Project"]}}, "ground_state": {"method": "r²SCAN", "program": "our DFT code", "energy_above_hull_meV_per_atom": 0, "magnetic_order": "none"}, "notes_on_the_results": {"notes": ["Aligned by the mean electrostatic potential, HSE06's valence-band top lies 0.86 eV below r²SCAN's, and its conduction-band bottom 0.48 eV above r²SCAN's, whose gap is 2.56 eV with the supercell's settings. These values leave out spin–orbit coupling, which narrows the ground state's gap by 0.09 eV. Unless it is said below, a deep level stays put while those edges move, so its depth changes by that edge's shift.", "At a charge of 0, it has 8 O at 2.35 to 2.77 Å, where La had 8 O at 2.41 to 2.80 Å. At a charge of −1, with one unpaired electron and 61% of the atoms' spin on one Pt, it has 8 O at 2.35 to 2.81 Å, where La had 8 O at 2.41 to 2.80 Å. At a charge of −2, it has 8 O at 2.36 to 2.88 Å, where La had 8 O at 2.41 to 2.80 Å. At a charge of +1 the defect has the localised hole. 49% of its orbital is on one Pt, with 34% in all on four O nearby. The Pt's 6 bonds to O, of 2.03 Å, shorten by between 0.01 and 0.06 Å.", "The following capture's numbers are only for information, and aren't settled, since the energy of one of its two charges isn't. At a charge of −1 the defect can capture a hole from the valence-band top, which frees 3.21 eV. The atoms then move, by 2.7 amu^½ Å in mass-weighted distance, and give 1.24 eV to phonons, so the emission peaks at 1.97 eV. Of that relaxation, 0.24 eV is the correction for the cell's size, mostly for the ions' polarisation beyond it. The motion and its forces are only those within the cell. By the forces that set off that motion, the phonons' mean energy is 58 meV, and so the Huang–Rhys factor is 21. That makes the band 0.63 eV wide at half its height in the cold, and 0.70 eV at 300 K. The two states' parabolas cross 0.78 eV up, which is the classical barrier to capture without light. Any error in HSE06's gap passes into these energies.", "At a charge of −1, but for the move of the conduction-band bottom to HSE06's, electrons are bound hardly more deeply than in the perfect crystal, if at all, and may lie on the host. So that charge isn't counted. A hole traps itself beside it by 0.35 eV, and in the perfect crystal by 0.34 eV, so the defect hardly binds it, and the energy and levels at a charge of +1 aren't counted. Whether a charge more negative than 0 is stable isn't known, since that turns on an energy that this method can't give.", "These numbers aren't settled, and are only for information. With the Fermi level at the valence-band top, the formation energy came out at 2.34 eV at a charge of +2, −0.20 eV at +1, 3.37 eV at −1 and 6.89 eV at −2. A localised carrier's energy is from an orbital of the distorted cell without it, and moves with its band edge from r²SCAN to HSE06. Counted from the valence-band top, the runs put the level (+1/0) at 0.35 eV, the level (0/−1) at 3.21 eV and the level (−1/−2) at 3.52 eV."]}, "run_times": {"this_property": ["Our DFT code, r²SCAN single point (20 atoms, 36 k-points): 13 s on 4 vCPUs (AMD EPYC).", "Our DFT code, HSE06 single point with band energies (20 atoms, 32 k-points, bands at 1 k-point): 1.9 min on 16 vCPUs (AMD EPYC).", "Our DFT code, r²SCAN single point with band energies (20 atoms, 72 k-points, bands at 4 k-points): 22 s on 4 vCPUs (AMD EPYC).", "Our DFT code, r²SCAN DFPT Γ-point phonons, permittivity and Born charges with their ground state (20 atoms, 75 k-points, further k-points of its own for the field's response): 63 s on 16 vCPUs (AMD EPYC).", "pydefect, finite-size charge corrections, 27 runs: 2 to 3 s each on 4 vCPUs (Intel Xeon), summing to 59 s.", "Its runs, timed or not, include those on the perfect crystal, and any on an element, but not those behind its hull of competing phases."]}}